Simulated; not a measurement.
{"formula": "CeNi2As2", "space_group": "I4/mmm", "property": "a calculation that gave no result", "of": {"calculation": "magnetocrystalline anisotropy", "settings": {"functional": "r2SCAN", "self-consistent": false}}, "method": {"name": "magnetocrystalline anisotropy, for the crystal as relaxed in r²SCAN", "program": "dft"}, "notes": ["The remaining notes are on the crystal's structure and ground state.", "A real form can lie above another if it is made at high pressure or temperature. DFT can also misrank two forms, as r²SCAN puts rutile above anatase, and hcp Co above bcc.", "r²SCAN leaves the 4f electron of trivalent Ce at the Fermi level, which can make an insulator a metal. A partly filled 4f shell has several states in r²SCAN, and a calculation can end in one that is up to 0.1 eV per atom above the lowest.", "r²SCAN can give a metal moments that are too large, or that the real one lacks, and can choose the wrong order."], "caution": "The crystal's structure or ground state is in some doubt; see the notes after the results.", "structure": {"cell": {"a": 4.061, "c": 10.136}, "sites": [["Ce", "2a", 0, 0, 0], ["Ni", "4d", 0, 0.5, 0.25], ["As", "4e", 0, 0, 0.3662]], "relaxed_in": "r²SCAN", "starting_structure": "a calculated one from the Materials Project"}, "ground_state": {"method": "r²SCAN", "program": "dft", "energy_above_hull_meV_per_atom": 38, "magnetic_order": "antiferromagnetic"}, "notes_on_the_results": {"notes": ["The anisotropy is not settled, since the spins' response to spin–orbit coupling could not be solved.", "The remaining notes are on the crystal's structure and ground state.", "The crystal lies 38 meV per atom above another structure of this formula, one from the Materials Project in space group P4/nmm."]}, "run_times": {"this_calculation": ["r²SCAN single point with force-theorem magnetic anisotropy, stopped by an error (20 atoms, 144 k-points, spin-polarised): 2.7 min on 16 vCPUs (AMD EPYC)."]}}